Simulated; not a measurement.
{"formula": "Sr2GaSnTe5", "space_group": "Cmc2_1", "property": "relaxed structure and formation energy", "method": {"name": "r²SCAN+rVV10", "program": "dft"}, "notes": ["A learned potential took the relaxation's first steps, and DFT finished it. No distortion of lower symmetry was looked for, except any that an order of spins or orbitals brings, so the crystal may be unstable against one.", "The values with spin–orbit coupling rest on a further run, with no atom moved. All the others leave it out.", "The hull is built from a list of measured and predicted phases of these elements, in the same method. Most of those were relaxed by a learned potential and then loosely by DFT, which in a few left the potential's cell as it was.", "The states at the Fermi level are averaged over about 0.1 eV.", "A label such as Sr1 counts that element's sites, in the structure's order.", "Our list of phases has no other structure of this formula, so none was compared."], "structure": {"cell": {"a": 4.325, "b": 20.32, "c": 13.414}, "sites": [["Sr", "4a", 0, 0.1103, 0], ["Sr", "4a", 0, 0.1216, 0.3711], ["Ga", "4a", 0, 0.4349, 0.236], ["Sn", "4a", 0, 0.219, 0.6528], ["Te", "4a", 0, 0.0462, 0.6235], ["Te", "4a", 0, 0.278, 0.9974], ["Te", "4a", 0, 0.3131, 0.3129], ["Te", "4a", 0, 0.359, 0.6822], ["Te", "4a", 0, 0.499, 0.4028]], "relaxed_in": "r²SCAN+rVV10", "before_relaxation": {"source": "a calculated one from the Alexandria database", "space_group": "Cmc2_1", "cell": {"a": 4.398, "b": 20.552, "c": 13.466}, "sites": [["Sr", "4a", 0, 0.1098, 0], ["Sr", "4a", 0, 0.1208, 0.3697], ["Ga", "4a", 0, 0.4334, 0.2331], ["Sn", "4a", 0, 0.219, 0.6506], ["Te", "4a", 0, 0.0481, 0.6194], ["Te", "4a", 0, 0.277, 0.9937], ["Te", "4a", 0, 0.3117, 0.3118], ["Te", "4a", 0, 0.3596, 0.6812], ["Te", "4a", 0, 0.4985, 0.4012]]}}, "values": {"formation_energy_eV_per_atom": -1.048, "energy_above_hull_meV_per_atom": 38, "cohesive_energy_eV_per_atom": 3.59, "band_gap_eV": 0.0, "states_at_fermi_level_per_eV_per_atom": 0.36, "unenhanced_sommerfeld_coefficient_mJ_per_K2_per_mol_of_atoms": 0.86, "density_g_per_cm3": 5.64, "volume_Å3_per_atom": 32.75, "magnetic_order": "none", "formation_energy_with_spin_orbit_eV_per_atom": -1.042, "band_gap_with_spin_orbit_eV": 0.0, "states_at_fermi_level_with_spin_orbit_per_eV_per_atom": 0.35, "dimensions_of_bonding": 3, "is_polar": true, "nearest_neighbours_Å": {"Ga–Te": 2.59, "Sn–Te": 2.87, "Sr–Te": 3.32}, "neighbours": {"Sr1": "8 Te at 3.32 to 3.66 Å", "Sr2": "8 Te at 3.33 to 3.97 Å [1 more Te at 4.76 Å]", "Ga": "4 Te (1 at 2.59, 2 at 2.67 and 1 at 2.68 Å) [GaTe₄ tetrahedron, angles 98 to 115°]", "Sn": "6 Te (5 at 2.87 to 3.12 and 1 at 3.53 Å)", "Te1": "2 Ga at 2.67 Å (108° apart), 1 Sn at 3.53 Å and 2 Sr at 3.59 and 3.72 Å", "Te2": "2 Sn at 3.00 Å (92° apart) and 3 Sr (1 at 3.41 and 2 at 3.42 Å)", "Te3": "1 Ga at 2.68 Å, 2 Sn at 3.12 Å and 3 Sr (2 at 3.66 and 1 at 3.97 Å)", "Te4": "1 Sn at 2.87 Å and 4 Sr (2 at 3.32 and 2 at 3.35 Å)", "Te5": "1 Ga at 2.59 Å and 4 Sr (2 at 3.33 and 2 at 3.36 Å)"}, "shortest_distances_of_other_pairs_Å": {"Ga–Sn": 3.96}, "lowest_mixture_of_other_formulas": [{"formula": "SrGa2Te4", "space_group": "Cccm", "share_of_atoms": 0.389, "formation_energy_eV_per_atom": -0.876, "structure_is_from": "the Materials Project"}, {"formula": "SrTe", "space_group": "Fm-3m", "share_of_atoms": 0.333, "formation_energy_eV_per_atom": -2.04, "structure_is_from": "the Materials Project"}, {"formula": "Sn3Te4", "space_group": "R-3m", "share_of_atoms": 0.259, "formation_energy_eV_per_atom": -0.252, "structure_is_from": "Alexandria"}, {"formula": "Te", "share_of_atoms": 0.018}], "energy_above_that_mixture_meV_per_atom": 38}, "notes_on_the_results": {"notes": ["Through its 8 Te, Sr1 shares faces with 3 Sr, edges with 3 Sr, 2 Ga and 3 Sn, and corners with 4 Sr, 2 Ga and 3 Sn. Through its 8 Te, Sr2 shares faces with 3 Sr and 1 Sn, edges with 3 Sr and 2 Sn, and corners with 4 Sr, 5 Ga and 2 Sn. Through its 4 Te, Ga shares edges with 2 Sr and 2 Sn, and corners with 7 Sr and 2 Ga (Ga–Te–Ga 108°). Through its 6 Te, Sn shares a face with 1 Sr, edges with 5 Sr, 2 Ga and 2 Sn, and corners with 5 Sr.", "The formation energy is relative to fcc Sr (ferromagnetic in r²SCAN+rVV10, unlike the real metal; the moments lower that metal by about 8 meV per Sr atom), α-Ga, grey Sn and trigonal Te.", "No moments survive from a start with parallel spins. The first, coarse run had moments, which died in the relaxation."], "on_the_method": {"known_error": "On compounds with a large volume per atom in our tests, it missed measured formation enthalpies by 0.06 eV per atom and volumes by 1.7% on average. Its competing phases and elements may have used any of our builds. Put on one zero, their energies agreed within 0.13 meV per atom in nine of ten, but about one magnetic run in fifty ended in another state."}}, "run_times": {"relaxation_and_ground_state": ["The learned potential PET-MAD, first guess at the structure, which DFT may not use (18 atoms): 12 s on 4 vCPUs (AMD EPYC).", "r²SCAN+rVV10 single point (18 atoms, 20 k-points, spin-polarised): 63 s on 4 vCPUs (Intel Xeon).", "r²SCAN+rVV10 single point, 3 runs (18 atoms): from 18 s (81 k-points, light settings) to 46 s (81 k-points, spin-polarised, light settings) on 16 vCPUs, summing to 85 s.", "r²SCAN+rVV10 relaxation, 2 runs (18 atoms, 81 k-points, spin-polarised, 6 steps): 39 to 47 s each on 16 vCPUs (AMD EPYC).", "r²SCAN+rVV10 single point with band energies (18 atoms, 80 k-points, bands at 98 k-points): 49 s on 16 vCPUs (Intel Xeon).", "r²SCAN+rVV10 single point with density of states (18 atoms, 60 k-points, 480-point k-mesh for the density of states): 82 s on 16 vCPUs (Intel Xeon).", "r²SCAN+rVV10+SOC single point with density of states (18 atoms, 60 k-points, 480-point k-mesh for the density of states): 3.5 min on 16 vCPUs (Intel Xeon).", "Together these used 2.4 vCPU-hours."]}}